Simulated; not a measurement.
{"subject": "Diffusion of one Zn adatom on Fe(110)", "series": ["Adatoms on Fe(110), in which the adatom changes", "Zn adatoms on metals' bcc (110) faces, in which the substrate's metal changes"], "substrate": "The cell has Fe₆₄ and one adatom, in 9.91 × 9.91 Å at 109°, and is 21.6 Å high. It was cut from the bcc crystal (a = 2.861 Å in RPBE), with close-packed rows along x, and its lowest 32 atoms are held. In RPBE the slab's moments of over 0.3 μB are all parallel. The clean slab was relaxed in each semilocal method, also from one random shake, which found nothing lower by over 0.02 eV. No other reconstruction was tried, whatever the real face does.", "method": {"RPBE": "Plane-wave PAW in the DFT code, with a cutoff of 420 eV (the middle of a smooth one), 3 × 3 k-points centred on Γ, Gaussian smearing of 0.15 eV extrapolated to zero, and a dipole correction. Spin is collinear, with a free moment. Each site and saddle is converged to 0.03 eV/Å on DFT's own forces, and each saddle's DFT curvature along its path is negative or nearly zero, unless a doubt says otherwise. Forces had an SCF tolerance of 1e-6 eV an atom, which is looser than the default. Each energy had the default, and the program's search for lower electronic states. In a magnetic slab that search keeps the order of the slab's moments.", "r²SCAN+rVV10": "Converged in the same way at its own lattice constant (-0.2%), with a cutoff of 510 eV. Its points began at RPBE's, and it had no search of its own for other sites or paths.", "search": "The learned potential PET-OMat-S v1.0.0, corrected to this case's 10 RPBE points, proposed the structures. From 6 unlike places it found 1 site and traced 2 paths between sites, and 2 exchanges with one surface atom, of which DFT followed the lowest if it came within about 0.6 eV of the hops. Every energy here is DFT's, but which sites a saddle joins, and the stability of each point in other directions, rest on that corrected potential. An exchange that DFT didn't follow can still end far below the adatom's lowest site.", "left_out": "The energies have no zero-point or thermal part, and no spin–orbit coupling. The cell is neutral, and the surface has no defects but those named."}, "known_errors": ["Against 87 measured barriers on flat faces, mostly of metals, r²SCAN+rVV10's median error is 26% (0.08 eV), more often too high than too low, which misses our mark of 20%. Between cases that share an adatom or a substrate and differ by over 0.1 eV, it has the right order in 169 of 186 pairs, with a mean error of 47% of the mean difference. The measurements have errors too, and those of different laboratories sometimes differ severalfold. On the 67 that all three have, the median errors are 25% in r²SCAN+rVV10, 26% in PBEsol and 19% in RPBE.", "Against 26 measured adsorption energies of metal atoms, nearly all on metals, r²SCAN+rVV10's median error is 26% (0.53 eV; always guessing the measured median gives 15%), and it binds too strongly in 21. That misses our mark of 10%.", "A harder search from other starts, begun on another potential, was made for 24 random cases of this sort. It changed none of 31 barriers by over 0.03 eV, and 2 more had a value in only one of the searches. Rearranged structures are only met by chance, and it met one over 0.1 eV below the usual search's lowest in 1 of those cases. In one its lowest site was 1.6 eV (20%) higher.", "In 15 random cases on flat metals, two more layers with a finer k-mesh and more vacuum changed barriers by a mean of 0.01 eV (2% of their mean size) and at most 0.03 eV, and adsorption energies by a mean of 0.04 eV (1% or less of their mean size) and at most 0.14 eV. In 1 case the larger cell gave no barrier. In one more the two cells' lowest sites were unlike structures, 2.8 eV apart.", "In 11 random cases on flat metals, a wider cell changed barriers by a mean of 0.01 eV (3% of their mean size) and at most 0.07 eV, and adsorption energies by a mean of 0.04 eV (1% of their mean size) and at most 0.11 eV. In one more the two cells' lowest sites were unlike structures, 1.1 eV apart."], "meanings": "An adsorption energy is from the clean slab and the free atom, and is negative where the atom binds. A barrier for hopping is the highest saddle on the lowest route that was found from the adatom's lowest site to a copy of it, less that site's energy. A structure counts as rearranged, and not as a site, if an atom of the slab has left its place, or if the adatom lies over 2 Å below where it would touch the slab from above (by covalent radii).", "energies_eV": {"barrier for hopping, in the easiest direction": {"RPBE": 0.105, "r²SCAN+rVV10": 0.127}, "adsorption energy": {"RPBE": -1.249, "r²SCAN+rVV10": -2.005}}, "rates_per_second": {"about": "At 25, 100, 250 and 400 °C, for crossing one copy of that saddle from the site that its barrier counts from, by transition-state theory with no tunnelling or recrossing. Every method takes RPBE's prefactors, which treat the adatom alone, on a held slab, as a quantum harmonic oscillator. The prefactors haven't been checked against measurements, and an error of 0.1 eV in a barrier changes a rate 49-fold at 25 °C and 5.6-fold at 400 °C.", "hopping, in the easiest direction": {"prefactor": "1.3e12, 1.3e12, 1.3e12, 1.3e12 (from vibrations of 1.1, 2.3 and 4.3 THz at the site, and 2.0 and 4.5 THz across the saddle)", "RPBE": "2.1e10, 4.8e10, 1.2e11, 2.1e11", "r²SCAN+rVV10": "9.0e9, 2.4e10, 7.5e10, 1.4e11"}}, "routes_in_RPBE": {"barrier for hopping, in the easiest direction": "Routes of this height span the whole plane. On the corrected potential one of them has 1 move, of 2.5 Å, and advances by (0.8, -2.3) Å."}, "sites_and_saddles_in_RPBE": {"lowest site": {"place": "a long bridge (the lattice's own site)", "nearest_neighbours_A": "2 Fe at 2.50, 1 Fe at 2.75, 1 Fe at 2.78", "height_over_the_clean_slab's_outermost_atom_A": 1.96, "most_displaced_atom_of_the_slab": "Fe, by 0.08 Å", "adatom's_Bader_charge_e": 0.07, "adatom's_Hirshfeld_moment_muB_along_the_top_layer's": 0.02, "change_in_the_work_function_eV": -0.26, "atoms_around_the_adatom_A": "Zn 0.00 0.00 0.00; Fe -0.84 -1.22 -2.02; Fe 0.88 1.20 -2.02; Fe -1.60 1.13 -1.94; Fe 1.63 -1.15 -1.94; Fe -3.29 -1.19 -1.94; Fe 0.02 3.50 -1.94; Fe 0.02 -0.01 -4.00; Fe 0.01 -3.52 -1.94; Fe 3.33 1.17 -1.94"}, "saddle of the hop": {"energy_over_the_lowest_site_eV": 0.105, "place": "a short bridge", "nearest_neighbours_A": "2 Fe at 2.48", "height_over_the_clean_slab's_outermost_atom_A": 2.07, "most_displaced_atom_of_the_slab": "Fe, by 0.07 Å", "adatom's_Bader_charge_e": 0.09, "adatom's_Hirshfeld_moment_muB_along_the_top_layer's": 0.05, "change_in_the_work_function_eV": -0.31, "adatom's_rough_share_of_the_motion_along_the_path": 0.99, "atoms_around_the_adatom_A": "Zn 0.00 0.00 0.00; Fe -1.25 0.01 -2.14; Fe 1.26 -0.01 -2.14; Fe -0.41 -2.31 -2.03; Fe 0.42 2.31 -2.03; Fe -2.06 2.33 -2.06; Fe 2.07 -2.33 -2.06"}}, "clean_surface": {"work_function_eV": {"RPBE": 4.62, "r²SCAN+rVV10": 4.99}, "top_layer's_d_band_centre_from_the_Fermi_level_eV": {"RPBE": {"Fe": -0.7}}, "largest_Hirshfeld_moment_of_an_atom_muB": {"RPBE": 2.73, "r²SCAN+rVV10": 2.88}}, "free_atom": {"moment_muB": {"RPBE": 0.0, "r²SCAN+rVV10": 0.0}}, "run_times": ["r²SCAN+rVV10 relaxation of a bulk metal in the DFT code (1 atoms): 10 s on 8 vCPUs (AMD EPYC).", "r²SCAN+rVV10 relaxation of a clean slab (64 atoms): 313 s on 16 vCPUs (AMD EPYC).", "RPBE relaxation of a bulk metal in the DFT code (1 atoms): 7 s on 8 vCPUs (AMD EPYC).", "RPBE relaxation of a clean slab, 2 runs (64 atoms): 170 to 349 s each on 16 vCPUs (Intel Xeon).", "search for sites and paths on the learned potential PET-OMat-S v1.0.0 (65 atoms): 117 s on 8 vCPUs (AMD EPYC).", "RPBE single points that steer the search in the DFT code, 3 runs (65 atoms): 12 to 14 s each on one H100.", "search for sites and paths on the learned potential PET-OMat-S v1.0.0, corrected to the DFT points so far, 2 runs (65 atoms): 96 to 237 s each on 8 vCPUs (AMD EPYC, Intel Xeon).", "RPBE points that settle a minimum, and its search for lower states, in the DFT code (65 atoms): 24 s on one H100.", "RPBE points that settle a saddle, and its search for lower states, in the DFT code (65 atoms): 36 s on one H100.", "RPBE single point of a clean slab, with the search for lower states, in the DFT code (64 atoms): 142 s on 16 vCPUs (AMD EPYC).", "RPBE states of a free atom in the DFT code (1 atoms): 7 s on 8 vCPUs (AMD EPYC).", "RPBE single points for the adatom's vibrations in the DFT code, 2 runs (65 atoms): 22 to 27 s each on one H100.", "r²SCAN+rVV10 single point of a clean slab, with the search for lower states, in the DFT code (64 atoms): 958 s on 16 vCPUs (Intel Xeon).", "r²SCAN+rVV10 states of a free atom in the DFT code (1 atoms): 29 s on 8 vCPUs (AMD EPYC).", "r²SCAN+rVV10 points that settle a minimum, and its search for lower states, in the DFT code (65 atoms): 37 s on one H100.", "r²SCAN+rVV10 points that settle a saddle, and its search for lower states, in the DFT code (65 atoms): 64 s on one H100."]}